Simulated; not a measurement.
{"series": "Reduction of Mo(V) with 1 × L, at a net charge of −1, to Mo(IV), with no proton", "what_changes": "the ligand L", "about": "These values are gathered from the members' own records, and the series may have further members that aren't given here. A pair of members is compared in the methods that have both. The methods disagree on it if two put it in opposite orders, each by more than any stated margin, and it's otherwise too close to tell if one is within that margin. Signs are counted likewise. A percentage is null where the mean size is within the margin. Agreement between methods doesn't show that they're right.", "quantities": [{"quantity": "standard potential against the hydrogen electrode, in V, with 12 outer waters", "methods_and_checks": ["Single points in def2-TZVPD and SMD water, with any CCSD(T) in a local approximation (DLPNO) and near its basis limit, on B3LYP-D4's structures and vibrations of the lowest forms that a learned potential proposed, at 25 °C. Any CCSD(T) has ωB97M-V's outer waters. All methods share their arrangements, which scatter by about 6 kJ/mol a solute, so small differences between members may be chance. Against 76 potentials that were measured, or follow from measured constants, ωB97M-V's values with 12 outer waters were 0.20 V off on average (34% of their mean size), with a mean error of +0.12. The other methods' average misses were: PBE0-D3(BJ) 0.19, r²SCAN-D4 0.31, CCSD(T) 0.08 (on 12). Between like-charged cases that differ only in the ion or the ligand, the 104 changes were off by 35% of their measured mean size, and 96% of the 83 of 0.2 V or more had the right sign. Within one oxidation state, the 46 changes were off by 14% of their measured mean size, and 100% of the 35 of 0.2 V or more had the right sign. The check of ωB97M-V, whose marks were 0.3 V, 50% and 85%, was passed."], "members": [{"member": "chloride", "note": "[MoOCl(OH)₃(H₂O)]⁻ + e⁻ ⇌ [MoCl(OH)₅]²⁻.", "ωB97M-V": -0.61, "PBE0-D3(BJ)": -0.63, "r²SCAN-D4": -0.85}, {"member": "fluoride", "note": "[MoOF(OH)₃(H₂O)]⁻ + e⁻ ⇌ [MoF(OH)₅]²⁻.", "ωB97M-V": -0.85, "PBE0-D3(BJ)": -0.83, "r²SCAN-D4": -1.09}], "agreement": {"margin": 0.05, "all methods": {"on_each_member's_sign": {"agree": 2, "disagree": 0}, "on_each_pair's_order": {"agree": 1, "disagree": 0}}, "PBE0-D3(BJ) against ωB97M-V": {"on_each_member's_sign": {"agree": 2, "disagree": 0}, "on_each_pair's_order": {"agree": 1, "disagree": 0}, "mean_difference": 0.0, "mean_absolute_difference_as_percent_of_the_mean_size": 2.7, "mean_absolute_difference_in_changes_between_members_as_percent_of_their_mean_size": 16.7}, "r²SCAN-D4 against ωB97M-V": {"on_each_member's_sign": {"agree": 2, "disagree": 0}, "on_each_pair's_order": {"agree": 1, "disagree": 0}, "mean_difference": -0.24, "mean_absolute_difference_as_percent_of_the_mean_size": 32.9, "mean_absolute_difference_in_changes_between_members_as_percent_of_their_mean_size": 0.0}}}, {"quantity": "standard potential against the hydrogen electrode, in V, with no outer waters", "methods_and_checks": ["Single points in def2-TZVPD and SMD water, with any CCSD(T) in a local approximation (DLPNO) and near its basis limit, on B3LYP-D4's structures and vibrations of the lowest forms that a learned potential proposed, at 25 °C. Each species' form was chosen by ωB97M-V, allowing for outer waters, and so needn't be its lowest without them, or in another method. Against 76 potentials that were measured, or follow from measured constants, ωB97M-V's values with no outer waters were 0.47 V off on average (83% of their mean size), with a mean error of +0.43. The other methods' average misses were: PBE0-D3(BJ) 0.36, r²SCAN-D4 0.27, LC-ωPBE-D3(BJ) 0.44, CCSD(T) 0.29 (on 12). Between like-charged cases that differ only in the ion or the ligand, the 104 changes were off by 29% of their measured mean size, and 99% of the 83 of 0.2 V or more had the right sign. Within one oxidation state, the 46 changes were off by 18% of their measured mean size, and 100% of the 35 of 0.2 V or more had the right sign. The check of ωB97M-V, whose marks were 0.3 V, 50% and 85%, was missed."], "members": [{"member": "chloride", "note": "[MoOCl(OH)₃(H₂O)]⁻ + e⁻ ⇌ [MoCl(OH)₅]²⁻.", "ωB97M-V": -0.95, "PBE0-D3(BJ)": -1.24, "r²SCAN-D4": -1.42, "LC-ωPBE-D3(BJ)": -1.05}, {"member": "fluoride", "note": "[MoOF(OH)₃(H₂O)]⁻ + e⁻ ⇌ [MoF(OH)₅]²⁻.", "ωB97M-V": -1.13, "PBE0-D3(BJ)": -1.43, "r²SCAN-D4": -1.63, "LC-ωPBE-D3(BJ)": -1.24}], "agreement": {"margin": 0.05, "all methods": {"on_each_member's_sign": {"agree": 2, "disagree": 0}, "on_each_pair's_order": {"agree": 1, "disagree": 0}}, "PBE0-D3(BJ) against ωB97M-V": {"on_each_member's_sign": {"agree": 2, "disagree": 0}, "on_each_pair's_order": {"agree": 1, "disagree": 0}, "mean_difference": -0.295, "mean_absolute_difference_as_percent_of_the_mean_size": 28.4, "mean_absolute_difference_in_changes_between_members_as_percent_of_their_mean_size": 5.6}, "r²SCAN-D4 against ωB97M-V": {"on_each_member's_sign": {"agree": 2, "disagree": 0}, "on_each_pair's_order": {"agree": 1, "disagree": 0}, "mean_difference": -0.485, "mean_absolute_difference_as_percent_of_the_mean_size": 46.6, "mean_absolute_difference_in_changes_between_members_as_percent_of_their_mean_size": 16.7}, "LC-ωPBE-D3(BJ) against ωB97M-V": {"on_each_member's_sign": {"agree": 2, "disagree": 0}, "on_each_pair's_order": {"agree": 1, "disagree": 0}, "mean_difference": -0.105, "mean_absolute_difference_as_percent_of_the_mean_size": 10.1, "mean_absolute_difference_in_changes_between_members_as_percent_of_their_mean_size": 5.6}}}]}